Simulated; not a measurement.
{"formula": "CaAg3F6", "space_group": "Cmmm", "property": "Bader charges", "method": {"name": "r²SCAN, with Bader's analysis of the density", "program": "our DFT code", "known_error": "In our tests on over 100 crystals, our DFT code's and VASP's mean charges of an element differed by 0.01 e in the median, and by about 0.3 e at most, in perchlorates, where our DFT code's match a calculation with all the electrons."}, "notes": ["Sites are numbered by element in the order of the structure's list, and are given only where an element's atoms differ by 0.05 e or more.", "A Bader charge is not an oxidation state: in a salt it's usually smaller, and in an alloy it also counts how the atoms share the space.", "Our own script averages the atoms' charges, and gives any maximum of the density on a bond between two like atoms of a non-metal or metalloid to those atoms.", "The remaining notes are on the crystal's structure and ground state.", "r²SCAN can choose the wrong magnetic order, or give one to a crystal that really has none."], "caution": "The crystal's structure or ground state is in some doubt; see the notes after the results.", "values": {"mean_charges_e": {"Ag": 0.92, "Ca": 1.7, "F": -0.74}, "charges_of_unlike_sites_e": {"Ag1": 1.08, "Ag2": 0.83, "F1": -0.79, "F2": -0.72}, "mean_basin_volumes_Å3": {"Ag": 20.4, "Ca": 11.7, "F": 14.1}}, "structure": {"cell": {"a": 7.28, "b": 11.587, "c": 3.736}, "sites": [["Ag", "2a", 0, 0, 0], ["Ag", "4f", 0.25, 0.25, 0.5], ["Ca", "2b", 0.5, 0, 0], ["F", "4j", 0, 0.3825, 0.5], ["F", "8p", 0.2173, 0.1177, 0]], "relaxed_in": "r²SCAN", "starting_structure": "a calculated one from the Alexandria database"}, "ground_state": {"method": "r²SCAN", "program": "our DFT code", "energy_above_hull_meV_per_atom": 62, "magnetic_order": "antiferromagnetic", "kind_of_order_is_decided_in_this_method": false}, "notes_on_the_results": {"notes": ["The remaining notes are on the crystal's structure and ground state.", "The magnetic order is undecided, since the lowest states are too close to rank with confidence.", "The gap depends on the order: in r²SCAN and on the same k-points, another state, with a net moment of 1.0 μB per formula unit, has a gap that is 0.25 eV narrower.", "Without a U, the gap in r²SCAN of a compound with moments on an open d shell can be several times too narrow."]}, "run_times": {"this_property": ["Our DFT code, r²SCAN single point with Bader charges (20 atoms, 128 k-points, spin-polarised): 25 s on 16 vCPUs (AMD EPYC)."]}}